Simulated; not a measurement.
{"formula": "Nb2O5", "space_group": "C2/m", "property": "point defect", "of": {"defect": "S on O's site", "site": ["O", "4i", 0.1487, 0, 0.512]}, "method": {"name": "HSE06 supercell at one k-point, with the atoms relaxed from where r²SCAN left them after a search in PBEsol, and corrected for its size, with r²SCAN's changes of energy in a larger supercell of 140 atoms", "program": "VASP 6.6.1, with our DFT code for the band gap and the permittivities, and pydefect 0.10.1 for the correction", "known_error": "This sort of defect wasn't checked systematically, but donors' levels deeper than 0.1 eV were 0.3 eV from measured ones on average, and anion vacancies' 0.5 eV; those tests had no larger supercell and no relaxation in the hybrid."}, "notes": ["No charge more positive than +4 was calculated, though it may reach one, so a level may be missing. An electron that might trap itself beside it wasn't sought. Only the nearest neighbours are listed, so longer bonds may be left out. An element's sites are numbered in the order in which the structure lists them.", "In such a compound of Nb, HSE06's gap may be too wide as well as too narrow, and the levels' depths err with it.", "The remaining notes are on the crystal's structure and ground state.", "The gap in r²SCAN is typically 20 to 30% too narrow, by our tests."], "caution": "Some of these results are doubtful; see the notes after them.", "values": {"host_band_gap_eV": 3.81, "stable_charges": null, "transition_levels": [{"charges": "+4/0", "above_valence_band_eV": null, "below_conduction_band_eV": null}]}, "structure": {"cell": {"a": 12.895, "b": 3.824, "c": 3.983, "beta": 90.7}, "sites": [["Nb", "4i", 0.1463, 0, 0.0664], ["O", "2a", 0, 0, 0], ["O", "4i", 0.1487, 0, 0.512], ["O", "4i", 0.3152, 0, 0.996]], "relaxed_in": "r²SCAN", "starting_structure": "a calculated one from the Materials Project"}, "ground_state": {"method": "r²SCAN", "program": "our DFT code", "energy_above_hull_meV_per_atom": 8, "magnetic_order": "none"}, "notes_on_the_results": {"notes": ["Charges from +4 to −2 were calculated, in a supercell of 63 atoms whose images lie 9.5 Å apart. There, at one mean-value k-point, away from Γ, VASP relaxed 99 defect structures with PBEsol, and then, with r²SCAN, the best at each charge that the defect held. A relaxation stops, often at its first step in the second functional, once it is predicted to gain under 4 meV more in the first or 8 meV in the second, and that gain is counted. One that runs out of steps may have up to 50 meV left. The size correction (after Kumagai and Oba) uses a static permittivity of 12 to 27 by axis. Each of three sites of O had its own search through the charges. The numbers here are for the site O2, on which the defect costs least in r²SCAN, to within 0.1 eV, in mid-gap.", "VASP then relaxed the perfect cell and five of the defect's structures in HSE06, on the same lattice. The perfect cell's atoms moved by up to 0.03 Å, which gained 0.10 eV, and the defect's structures were given the same moves beforehand. The valence-band top is the perfect cell's highest level, moved by r²SCAN's step from its k-point to the true top. The gap of 3.81 eV is HSE06's by our DFT code on r²SCAN's structure, plus the 0.09 eV by which relaxing widened it at the cell's k-point.", "With r²SCAN, VASP also relaxed the states that are stable or nearly so in a larger supercell, of 140 atoms whose images lie 12.9 Å apart, and corrected them likewise. That changed their energies by +0.04 eV at +4, −0.19 eV at +3, −0.02 eV at +2, +0.27 eV at +1 and +0.21 eV at 0. HSE06 wasn't run in that cell, and its energies at those charges are given the same changes.", "As the Fermi level rises through the gap, the defect's charge seems to go from +4 to 0. (+4/0) isn't settled: at a charge of +3, its electron might trap itself in so polar a crystal, and no distortion that would trap it was calculated. Whatever that state's energy, the charges +4 and +2 cross 3.03 eV above the valence-band top and 0.79 eV below the conduction-band bottom. The charge of 0 may not be stable at all, since the state at a charge of +3 may lie lower. No negative state was found to be stable in the gap.", "Counting from the valence-band top, the study from r²SCAN's energies, in HSE06's gap of 3.72 eV on r²SCAN's structure, has (+4/0) at 2.69 eV.", "At a charge of 0, it has 2 Nb at 2.23 to 2.50 Å, where O had 2 Nb at 1.76 to 2.22 Å, and lies 1.0 Å off the site. At a charge of +4, it has 2 O at 1.55 Å, where O had 1 Nb at 1.76 Å (of which 1 Nb is now 2.58 Å away), and lies 1.3 Å off the site, and 2 O atoms have moved 0.8 Å towards the defect's site.", "At a charge of +2 it can rearrange, but the best such structure that was found misses being stable by 0.29 eV where it comes nearest: it has 1 O at 1.62 Å, where O had 1 Nb at 1.76 Å (of which 1 Nb is now 2.42 Å away), and lies 0.9 Å off the site, and one O atom has moved 0.9 Å towards the defect's site.", "The defect's own relaxation in HSE06 gained 0.13 eV at +4, 0.14 eV at +3, 0.07 eV at +2, 0.05 eV at +1 and 0.06 eV at 0.", "The levels on the other sites are only for information, and are from r²SCAN's energies in the first supercell, counted from HSE06's valence-band top. On O3 it costs 2.53 eV more in mid-gap, and has (+4/0) at 2.14 eV. On O1 it costs 1.49 eV more in mid-gap, and has (+4/+2) at 2.21 eV; (+2/0) at 2.67 eV; (0/−2) at 3.41 eV.", "These further numbers aren't settled. By HSE06's own states, at +4, +3, +2, +1 and 0, (+4/0) lies 0.93 eV below the conduction-band bottom, and (+4/+3) lies 0.07 eV inside the conduction band.", "The remaining notes are on the crystal's structure and ground state.", "The crystal lies 8 meV per atom above another structure of this formula, a measured one (COD 1528678) in space group C2/c."]}, "run_times": {"this_property": ["Our DFT code, r²SCAN single point (7 atoms, 100 k-points): 2 s on 4 vCPUs (AMD EPYC 9R45).", "Our DFT code, HSE06 single point with band energies (7 atoms, 100 k-points, bands at 3 k-points): 19 s on 16 vCPUs (AMD EPYC).", "Our DFT code, r²SCAN single point with band energies (7 atoms, 192 k-points, bands at 4 k-points): 5 s on 4 vCPUs (Intel Xeon Platinum 8488C).", "Our DFT code, r²SCAN DFPT Γ-point phonons, permittivity and Born charges with their ground state (7 atoms, 100 k-points, further k-points of its own for the field's response): 43 s on 4 vCPUs (Intel Xeon 6975P-C).", "pydefect, finite-size charge corrections, 120 runs: 2 to 5 s each on 4 vCPUs, summing to 4.4 min.", "Its runs, timed or not, include those on the perfect crystal, and the semilocal search for the defect's structures."]}}